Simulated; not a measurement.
{"formula": "PuICl6", "space_group": "C2/m", "property": "magnetic ground state among collinear orders", "method": {"name": "r²SCAN+rVV10", "program": "dft", "known_error": "On compounds of Ce, Yb and the actinides in our tests, it told rightly whether a magnet has a net moment or is an antiferromagnet in 29 of 41, and gave moments to 30 of 43 that have no magnetic order."}, "notes": ["The moments are spins alone, and a site's is that within a sphere whose radius is about 0.4 of its atom's shortest bond.", "A label such as Cl2 counts that element's sites, in the structure's order.", "The values with spin–orbit coupling rest on a further run, with no atom moved and the spins started along c. All the others leave it out. A small change in an actinide's spin doesn't show that the coupling matters little.", "A partly filled 5f shell has several states in r²SCAN, and a calculation can end in one that is up to 0.1 eV per atom above the lowest, with another gap and another ranking of the magnetic orders.", "The moments on plutonium are the spins alone, without the orbital moment, which opposes the spin and is usually as large or larger. The real moments on plutonium, and their order, may be quite different, or they may vanish.", "r²SCAN puts the filled 5f levels of plutonium too high and the empty ones too low, so the real gap may be much wider than r²SCAN's, as it was by 1.5 to 2 eV in our tests of three dioxides.", "The ground state's band edges weren't searched for again with spin–orbit coupling, so its gap with that may be too wide. The ground state's two gaps alone don't show whether spin–orbit coupling has inverted the bands."], "caution": "Some of these results are doubtful; see the notes after them.", "values": {"magnetic_order": "antiferromagnetic", "net_moment_μB_per_formula_unit": 0.0, "site_moments_μB": {"Pu": [3.29, -3.29], "Cl2": [0.03, -0.03], "Cl3": [0.11, -0.11], "Cl4": [0.1, -0.1]}, "with_spin_orbit": {"sizes_of_spin_moments_μB": {"Pu": 3.04}}, "without_it_on_the_same_k_points": {"sizes_of_spin_moments_μB": {"Pu": 3.29}}}, "structure": {"cell": {"a": 15.474, "b": 9.38, "c": 10.914, "beta": 133.71}, "sites": [["Pu", "4e", 0.25, 0.25, 0], ["I", "4f", 0.25, 0.25, 0.5], ["Cl", "4i", 0.1486, 0, 0.4089], ["Cl", "4i", 0.2276, 0, 0.0905], ["Cl", "8j", 0.0672, 0.3186, 0.9305], ["Cl", "8j", 0.1265, 0.1793, 0.7033]], "relaxed_in": "r²SCAN+rVV10", "starting_structure": "a calculated one from the Alexandria database"}, "ground_state": {"method": "r²SCAN+rVV10", "program": "dft", "energy_above_hull_meV_per_atom": 173}, "notes_on_the_results": {"notes": ["By their coarse meshes of k-points, the list's energies can be several meV off.", "The crystal's relaxation moved far from the starting structure.", "Spins are parallel out to 7.74 Å, and opposed in all of the Pu–Pu pairs at 7.89 Å and in none at 9.05 Å. The spins form alternating (001) layers, 7.9 Å apart.", "This is the lowest state found from 14 collinear starts. The list's distances and energies, per Pu, are from rougher runs with fewer k-points, on the structure relaxed from parallel spins. With the full k-points, and relaxed only where that promised a gain, this state lies 1.9 meV per Pu below parallel spins. Relaxing this order promised next to no gain, so its structure is the one to which the parallel start relaxed. The list leaves out further states, from −2.4 up."]}}